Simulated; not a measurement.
{"formula": "LaI2Cl", "space_group": "Cmcm", "property": "one free layer's structure and bands, and the energy to peel it off the crystal", "method": {"name": "r²SCAN+rVV10, with HSE06 for the gap that is marked so", "program": "dft", "known_error": "In our tests its exfoliation energies lay within the wide scatter of measurements for three crystals and 35% under the one measurement for a fourth, the gaps of 11 monolayers were on average a fifth narrower than tunnelling spectra give on a substrate (which itself narrows them), and the ionisation energies of three dichalcogenides were within 0.15 eV of the usual values on a substrate, so that with the narrow gaps their affinities came out 0.4 to 0.6 eV too large, while wide-gap BN's ionisation energy was 1.5 eV too small. Those tests were all without HSE06."}, "notes": ["The layer's other figures leave out spin–orbit coupling.", "The shortest contact between the crystal's layers is I–I.", "The layer was relaxed with about 14 Å of vacuum between its images, keeping its symmetry, and wasn't tested for distortions or unstable vibrations. Its cell is converged to about 0.3% by its stress, with any steps made between relaxations in fixed cells.", "The space group and the ground state are the bulk crystal's, as are the sizes of the errors in the later notes, though their warnings about the method hold for the layer too.", "The remaining notes are on the crystal's structure and ground state.", "The gap of a halide in r²SCAN+rVV10 is typically 25 to 35% too narrow, by our tests.", "With spin–orbit coupling a gap in r²SCAN+rVV10 is usually too narrow, so it needn't be nearer the real one than the gap without."], "caution": "Some of these results are doubtful; see the notes after them.", "values": {"exfoliation_energy_meV_per_Å2": 11.0, "exfoliation_energy_meV_per_atom": 58, "exfoliation_energy_from_a_better_stacking_meV_per_Å2": 12.3, "layer_band_gap_eV": 3.11, "layer_gap_is_direct": true, "layer_valence_top_at": "Γ", "layer_conduction_bottom_at": "Γ", "layer_band_gap_hse06_eV": 3.93, "layer_band_gap_with_spin_orbit_eV": 2.93, "layer_ionisation_energy_eV": 6.71, "layer_electron_affinity_eV": 3.6, "layer_magnetic_order": "none", "layer_thickness_between_outermost_nuclei_Å": 3.69, "layer_strain_when_freed_percent": {"least": -0.4, "greatest": 0.6}, "layer_spacing_in_the_crystal_Å": 6.86, "shortest_contact_between_layers_Å": 3.95}, "structure": {"free_layer": {"layer_group_in_its_standard_setting": "pmmn", "cell": {"a": 4.307, "b": 9.853, "gamma": 90.0}, "columns": ["element", "x", "y", "height_Å"], "atoms": [["La", 0.75, 0.25, -0.073], ["La", 0.25, 0.75, 0.073], ["I", 0.75, 0.5585, -1.611], ["I", 0.75, 0.9415, -1.611], ["I", 0.25, 0.0585, 1.611], ["I", 0.25, 0.4415, 1.611], ["Cl", 0.25, 0.25, -1.847], ["Cl", 0.75, 0.75, 1.847]], "relaxed_in": "r²SCAN+rVV10"}, "bulk_crystal": {"cell": {"a": 4.283, "b": 13.728, "c": 9.89}, "sites": [["La", "4c", 0, 0.2386, 0.25], ["I", "8f", 0, 0.1365, 0.5622], ["Cl", "4c", 0, 0.6066, 0.25]], "relaxed_in": "r²SCAN+rVV10", "starting_structure": "a calculated one from the Alexandria database"}}, "ground_state": {"method": "r²SCAN+rVV10", "program": "dft", "energy_above_hull_meV_per_atom": 29, "magnetic_order": "none"}, "notes_on_the_results": {"notes": ["By an estimate from runs of rigid layers, the crystal would gain 1.2 meV/Å² by sliding its layers to another stacking.", "Where the edges lie is less sure than the gap, since other valleys may come close.", "In HSE06, by the DFT code, at the same positions and without spin–orbit coupling, the layer's gap is 3.93 eV, direct or nearly so. The crystal's gap in HSE06 is 3.57 eV.", "In the DFT code's r²SCAN+rVV10, the layer's gap is 2.93 eV with spin–orbit coupling and 3.11 eV without."]}, "run_times": {"this_property": ["r²SCAN+rVV10 single point, 11 runs (8 atoms): from 11 s to 22 s (both of those: 72 k-points) on 4 vCPUs (Intel Xeon), summing to 3.1 min.", "r²SCAN+rVV10 relaxation in a fixed cell, 4 runs (8 atoms, 18 k-points, cell with vacuum): from 26 s (5 steps) to 29 s (4 steps) on 4 vCPUs (Intel Xeon), summing to 1.8 min.", "r²SCAN+rVV10 single point with band energies, 2 runs (8 atoms, bands at 32 k-points, cell with vacuum): 6 s (18 k-points) and 21 s (12 k-points) on 16 vCPUs (AMD EPYC).", "r²SCAN+rVV10 single point with band energies, 2 runs (8 atoms, cell with vacuum): 18 s (12 k-points, bands at 9 k-points) and 19 s (18 k-points, bands at 8 k-points) on 4 vCPUs (Intel Xeon).", "HSE06 single point with band energies (8 atoms, 10 k-points, bands at 1 k-point, cell with vacuum): 9 s on 32 vCPUs (AMD EPYC).", "HSE06 single point with band energies (8 atoms, 48 k-points, bands at 1 k-point): 20 s on 16 vCPUs (Intel Xeon).", "r²SCAN+rVV10+SOC single point with band energies, 2 runs (8 atoms, 8 k-points, cell with vacuum): 14 s (with a search for the band edges over many further k-points) and 28 s (bands at 11 k-points) on 16 vCPUs (Intel Xeon).", "Together these used 51 vCPU-minutes."]}}